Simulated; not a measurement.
{"formula": "FeU2Se5", "space_group": "C2/c", "property": "altermagnetism and spin splitting", "method": {"name": "r²SCAN", "program": "dft", "known_error": "Its classing of a given order agreed with a second analysis for all 137 antiferromagnets in our tests, and r²SCAN overstated the largest splitting by 40% in the one metal that we set against photoemission (Yang et al., arXiv:2405.12575)."}, "notes": ["In the calculated order, spins are opposed in all of the Fe–U pairs at 3.50 Å and in none at 3.95 Å. The real crystal's pattern can be another.", "The remaining notes are on the crystal's structure and ground state.", "A partly filled 5f shell has several states in r²SCAN, and a calculation can end in one that is up to 0.1 eV per atom above the lowest, with another gap and another ranking of the magnetic orders.", "The moments on uranium are the spins alone, without the orbital moment, which opposes the spin and is usually as large or larger. The real moments on uranium, and their order, may be quite different, or they may vanish.", "r²SCAN puts the filled 5f levels of uranium too high and the empty ones too low, so the real gap may be much wider than r²SCAN's.", "r²SCAN can choose the wrong magnetic order, or give one to a crystal that really has none."], "values": {"is_altermagnet": true, "largest_spin_moment_within_a_sphere_μB": 3.43, "wave_type": "d", "mean_splitting_in_the_top_1_eV_of_filled_states_eV": 0.038, "mean_splitting_in_the_bottom_1_eV_of_empty_states_eV": 0.028, "largest_splitting_in_those_filled_states_eV": 0.316, "is_clearly_below_other_sorts_of_order": true, "best_other_order_less_best_altermagnet_meV_per_magnetic_atom": 3.0}, "structure": {"cell": {"a": 15.507, "b": 6.704, "c": 7.316, "beta": 98.13}, "sites": [["Fe", "4c", 0.25, 0.25, 0], ["U", "8f", 0.1062, 0.2178, 0.5876], ["Se", "4e", 0, 0.0785, 0.25], ["Se", "8f", 0.0914, 0.3833, 0.9321], ["Se", "8f", 0.2191, 0.0784, 0.3136]], "relaxed_in": "r²SCAN", "starting_structure": "a calculated one from the Materials Project"}, "ground_state": {"method": "r²SCAN", "program": "dft", "energy_above_hull_meV_per_atom": 12, "magnetic_order": "antiferromagnetic"}, "notes_on_the_results": {"notes": ["It is an altermagnet, of d-wave type. No translation or inversion takes one spin's atoms to the other's, but a twofold rotation does. So the two spins' bands are split, with a sign that changes across two surfaces through Γ. Of the orders that were searched, the best that isn't an altermagnet lies 3 meV per Fe or U atom higher. That compares the best order of each sort on the structure and k-points of the search's rougher runs, and so leaves out what each gains by relaxing. An order that alternates from cell to cell is no altermagnet. For each of the 5 distinct ways to double the cell, the one that is most like this order was also run, with no atom moved from this order's own relaxed structure. The lowest of those, which alternates across the (100) planes, lies 3.4 meV per Fe or U atom higher. The energy that is given for the best other order counts the lowest of the doubled cells too.", "The splittings leave out spin–orbit coupling, and are between each band and the same band of the other spin at its k-point. A mean splitting is over a mesh of 251 k-points that is skewed to keep off the planes where symmetry allows no splitting. The largest splitting found in the top 1 eV of the filled states is 0.32 eV, between −0.90 and −0.59 eV from the valence top, at a point near k = (0.49, 0.42, 0.02). Bands are paired in order of energy, which understates a splitting where they cross. Here k is in the reciprocal axes of the conventional cell."]}, "run_times": {"this_property": ["r²SCAN single point with band energies (16 atoms, 120 k-points, bands at 125 k-points, spin-polarised): 67 s on 16 vCPUs (AMD EPYC).", "r²SCAN single point, 6 runs (spin-polarised): from 25 s (16 atoms, 48 k-points) to 56 s (32 atoms, 24 k-points) on 16 vCPUs, summing to 4.4 min.", "Together these used 89 vCPU-minutes."]}}